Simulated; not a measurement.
{"material": "amorphous Sb₁₉As₁₁Te₇₀", "family": "infrared chalcogenide glasses", "design": {"base": "Te", "second": "As", "second_percent": 11, "third": "Sb", "third_percent": 19, "fourth": null, "fourth_percent": 0}, "nominal_atomic_percent": {"As": 11.0, "Sb": 19.0, "Te": 70.0}, "method": "One cell of this glass, which learned potentials quenched from the melt and DFT then relaxed. One cell's values scatter about the glass's. The melts were cooled under a load, which was chosen to bring six trial glasses near their measured densities. So fast a quench leaves more disorder than a real glass has, and the composition may really crystallise or unmix. VASP then calculated the cells in r²SCAN+rVV10 at one k-point, without spin. A cell counts as relaxed if no force is over 0.15 eV/Å. A learned potential proposes how the ions follow a strain or a field, and directions in which it slides are pinned. That can leave one cell's modulus a fifth too high. The moduli are Voigt's averages, an upper bound. Neighbours are counted within 0.4 Å of the sum of their covalent radii but not across four-membered rings, and their means are over the atoms. The mean bond length averages each kind of bond's median. The formation energy is from the elements' crystals and molecules, whose runs had their own cutoff and k-meshes, with no correction. The electrons' responses are plain r²SCAN's. The spectrum is of independent electrons on a finer mesh, with the empty bands raised by HSE06's shift. Tauc's line is fitted where α is 100,000 to 400,000 per cm. The index is at 1550 nm, from that spectrum alone. The index leaves out the defects' absorption, below the Tauc gap or under 0.25 eV in r²SCAN. A nearly gapless cell's index can be a fifth from the others'.", "check_against_measurements": {"summary": "Against measurements on chalcogenide films and glasses, this method's mean error, and its root-mean-square error in a change, were: density 3% low and 4% (32 cases, and 1 with no value); Young's modulus 14% low and 20% (32 cases); index 7% high and 11% (18 cases); dielectric constant κ 4% high and 24% (8 cases, and 2 with no value); Tauc gap 22% low and 29% (27 cases). Over amorphous materials of all sorts, they were 1% high and 2% for 50 bond lengths, and 1% high and 13% for 53 coordination numbers. Between like materials the Tauc gap did no better than predicting no change. There were too few cases to judge dielectric constant κ. No formation energy or thermal conductivity was compared.", "properties": {"density": {"bar": "met", "least_change_taken_as_resolved": "10%"}, "Young's modulus": {"bar": "missed, with an error in a change of 20%, against a bar of 13% and 44% for predicting no change", "least_change_taken_as_resolved": "22%"}, "refractive index": {"bar": "missed, with an error in a change of 11%, against a bar of 3.5% and 22% for predicting no change", "least_change_taken_as_resolved": "13%"}, "mean bond length": {"bar": "missed, with an error in a change of 2.7% among films, against a bar of 2% and 22% for predicting no change", "least_change_taken_as_resolved": "4%"}, "mean coordination number": {"bar": "missed, with an error in a change of 13% (15% among films), against a bar of 10% and 69% for predicting no change", "least_change_taken_as_resolved": "17%"}}, "failed": {"Tauc gap, between like materials": "an error in a change of 29%, against a bar of 9% and 24% for predicting no change"}}, "atoms_in_the_cell": {"As": 11, "Sb": 19, "Te": 70}, "density_g_per_cm3": 5.811, "youngs_modulus_gpa": 22.811, "mean_coordination": 2.54, "mean_bond_length_angstrom": 2.839, "formation_energy_ev_per_atom": 0.06, "refractive_index": 4.859, "tauc_gap_ev": 0.582, "bulk_modulus_gpa": 19.257, "shear_modulus_gpa": 8.756, "hse06_gap_between_levels_at_gamma_ev": 0.252, "failures": ["It gave no response to a field. Its gap in r²SCAN is under 0.25 eV, which is too narrow for a finite field."], "structure_from_the_learned_potential": {"cubic_cell_side_angstrom": 14.927, "positions_angstrom": {"As": [[3.467, 1.782, 10.095], [2.124, 5.247, 10.653], [8.971, 3.014, 1.715], [4.125, 2.46, 2.24], [13.784, 0.099, 11.435], [4.497, 14.623, 11.139], [10.789, 3.106, 14.92], [4.328, 7.65, 5.68], [10.794, 0.63, 14.699], [9.826, 3.088, 7.159], [9.411, 1.946, 4.957]], "Sb": [[4.322, 7.8, 10.362], [14.162, 13.619, 0.445], [14.087, 2.841, 5.126], [7.365, 9.729, 14.715], [0.849, 6.812, 12.43], [7.684, 8.326, 8.217], [8.453, 9.522, 4.491], [12.15, 7.066, 12.748], [9.216, 13.187, 2.777], [0.974, 10.402, 10.274], [7.72, 0.039, 8.794], [14.772, 14.368, 8.005], [10.486, 13.111, 6.745], [1.893, 1.874, 0.86], [0.177, 5.259, 8.776], [0.34, 10.581, 6.058], [8.095, 5.362, 5.343], [8.027, 8.094, 12.256], [8.244, 13.259, 12.542]], "Te": [[14.894, 10.629, 2.192], [1.952, 7.502, 6.876], [13.663, 7.095, 4.008], [2.954, 3.421, 6.263], [11.205, 6.752, 9.597], [2.701, 9.191, 12.324], [5.674, 6.341, 7.54], [0.861, 5.229, 4.77], [5.434, 2.674, 14.902], [14.715, 4.551, 1.003], [1.183, 13.955, 10.547], [7.093, 11.091, 6.823], [10.152, 12.033, 0.329], [5.175, 7.912, 14.82], [14.112, 10.841, 12.799], [1.415, 7.822, 1.348], [6.674, 7.025, 3.528], [9.698, 6.185, 13.886], [3.045, 9.812, 8.148], [10.521, 1.046, 8.692], [8.175, 14.456, 5.789], [1.856, 13.895, 6.11], [5.05, 11.537, 4.979], [10.495, 9.53, 9.357], [12.313, 0.05, 5.477], [7.11, 4.655, 0.882], [6.574, 11.288, 2.605], [8.857, 12.439, 9.724], [12.938, 3.867, 10.019], [14.113, 1.11, 13.866], [4.69, 0.136, 3.307], [9.546, 3.57, 12.602], [9.375, 8.13, 2.003], [11.643, 14.824, 2.698], [9.89, 7.704, 6.172], [4.085, 0.537, 7.071], [8.255, 0.003, 0.36], [3.728, 9.072, 2.403], [4.108, 5.669, 3.943], [13.521, 4.497, 12.662], [5.839, 11.763, 13.237], [2.608, 11.686, 2.173], [4.99, 13.387, 8.823], [13.709, 11.658, 8.149], [6.417, 2.704, 7.763], [8.542, 5.956, 9.84], [1.991, 2.986, 11.991], [6.28, 9.825, 10.396], [13.974, 12.329, 4.213], [0.86, 2.567, 7.88], [3.301, 0.128, 14.069], [10.755, 11.247, 4.487], [10.21, 4.606, 3.474], [6.897, 0.712, 11.706], [1.255, 12.56, 13.661], [2.575, 5.811, 14.691], [6.914, 2.746, 4.603], [14.324, 8.049, 9.994], [5.701, 6.235, 12.501], [13.226, 6.966, 0.558], [5.074, 13.548, 0.913], [12.996, 2.843, 2.33], [12.145, 4.325, 6.555], [10.536, 0.683, 12.049], [12.337, 12.852, 11.785], [5.495, 3.43, 10.335], [0.941, 14.673, 2.46], [13.284, 8.529, 6.276], [10.489, 9.903, 12.11], [11.544, 9.72, 1.132]]}}, "structure_relaxed_by_dft": {"cubic_cell_side_angstrom": 15.109, "positions_angstrom": {"As": [[3.352, 1.778, 10.251], [2.17, 5.301, 10.729], [8.984, 3.024, 1.592], [4.042, 2.546, 2.353], [13.892, 0.075, 11.41], [4.438, 14.834, 11.339], [10.825, 3.187, 14.934], [4.395, 7.881, 5.899], [10.924, 0.661, 14.766], [9.999, 3.207, 7.042], [9.42, 1.945, 4.917]], "Sb": [[4.387, 7.944, 10.545], [14.386, 13.82, 0.325], [14.074, 2.755, 4.853], [7.418, 9.812, 14.919], [0.825, 6.863, 12.51], [7.848, 8.354, 8.367], [8.697, 9.575, 4.585], [12.21, 7.115, 12.982], [9.533, 13.115, 3.053], [1.04, 10.493, 10.459], [7.653, 0.093, 9.039], [14.911, 14.439, 8.033], [10.684, 13.795, 7.392], [1.934, 1.833, 0.812], [0.149, 5.171, 8.868], [0.253, 10.383, 6.194], [8.089, 5.395, 5.278], [8.114, 8.223, 12.47], [8.132, 13.61, 12.985]], "Te": [[15.014, 11.008, 2.002], [2.091, 7.619, 7.188], [14.733, 7.67, 3.898], [3.019, 3.16, 6.246], [11.362, 6.819, 9.795], [2.722, 9.249, 12.53], [5.794, 6.397, 7.601], [1.205, 5.517, 4.88], [5.379, 2.744, 0.082], [14.861, 4.558, 1.055], [1.113, 14.179, 10.569], [7.217, 11.219, 6.951], [10.381, 12.07, 0.474], [5.29, 7.931, 14.996], [14.32, 11.106, 12.945], [1.419, 8.108, 1.061], [6.759, 7.203, 3.566], [9.786, 6.137, 14.05], [3.263, 9.957, 8.41], [10.685, 1.293, 8.759], [8.293, 14.702, 6.084], [1.943, 13.925, 6.256], [5.162, 11.657, 5.185], [10.705, 9.596, 9.524], [12.715, 0.244, 5.279], [7.159, 4.71, 0.814], [6.615, 11.374, 2.797], [9.356, 12.582, 9.565], [13.184, 3.744, 10.21], [14.218, 1.119, 13.8], [4.626, 0.26, 3.487], [9.61, 3.537, 12.601], [9.504, 8.224, 2.049], [11.908, 14.785, 2.647], [9.992, 7.699, 6.279], [4.0, 0.496, 7.209], [8.398, 15.078, 0.356], [3.652, 9.333, 2.332], [3.973, 6.09, 4.005], [13.679, 4.609, 12.801], [5.786, 11.976, 13.698], [2.632, 11.99, 2.151], [5.188, 13.528, 9.072], [13.878, 11.771, 8.207], [6.482, 2.567, 7.996], [8.688, 5.95, 9.841], [2.112, 3.131, 12.205], [6.457, 9.896, 10.638], [14.215, 12.225, 4.331], [0.745, 2.574, 7.697], [3.446, 0.003, 14.385], [10.984, 11.307, 4.726], [10.203, 4.525, 3.439], [6.752, 0.826, 11.962], [1.391, 12.863, 13.756], [2.554, 5.905, 14.911], [6.926, 2.772, 4.524], [14.592, 8.152, 10.054], [5.735, 6.292, 12.67], [13.323, 6.898, 0.636], [5.194, 13.636, 1.23], [12.984, 2.759, 2.14], [12.271, 4.391, 6.405], [10.472, 0.633, 12.179], [12.481, 12.959, 11.804], [5.362, 3.521, 10.337], [0.885, 14.916, 2.447], [13.313, 8.438, 6.147], [10.42, 10.115, 12.25], [11.719, 9.746, 1.239]]}}, "run_times": ["melt and quench on a learned NEP in LAMMPS, and an anneal on PET-MAD-S 1.6, 6 runs (100 atoms): 1,207 to 1,820 s each on 4 vCPUs (AMD EPYC).", "r²SCAN+rVV10 relaxation in VASP, 6 runs (100 atoms): 884 to 2,157 s each on 16 vCPUs (AMD EPYC, Intel Xeon).", "r²SCAN response to a field in VASP, with no result, 3 runs: 72 to 135 s each on 16 vCPUs (AMD EPYC, Intel Xeon).", "r²SCAN+rVV10 elastic constants in VASP, 6 runs (100 atoms): 1,162 to 1,923 s each on 16 vCPUs (AMD EPYC, Intel Xeon).", "HSE06 levels in VASP, 4 runs (100 atoms): 169 to 274 s each on 16 vCPUs (AMD EPYC, Intel Xeon).", "r²SCAN optical spectrum in VASP, 4 runs (100 atoms): 413 to 998 s each on 16 vCPUs (AMD EPYC, Intel Xeon).", "r²SCAN response to a field in VASP (100 atoms): 6,310 s on 16 vCPUs (AMD EPYC).", "r²SCAN+rVV10 force constants in VASP (100 atoms): 940 s on 16 vCPUs (AMD EPYC)."]}